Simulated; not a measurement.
{"series": "Exchange of iPr-amd in M(iPr-amd)2 with HF, in the gas", "what_changes": "the central atom, M", "about": "These values are gathered from the members' own records, and the series may have further members that aren't given here. A pair of members is compared in the methods that have both. The methods disagree on it if two put it in opposite orders, each by more than any stated margin, and it's otherwise too close to tell if one is within that margin. Signs are counted likewise. A percentage is null where the mean size is within the margin. Agreement between methods doesn't show that they're right.", "quantities": [{"quantity": "the reaction's enthalpy at 298 K, in kJ/mol", "methods_and_checks": ["Single points, in Gaussian bases, on PBE0-D3(BJ) structures, with shared vibrational and spin–orbit terms. CCSD(T) is in a triple-zeta basis, with MP2's correction to quadruple zeta. A member may never have been made. The check that follows covers only the members that are marked as within it. On 30 measured exchange enthalpies (nearly all the mean, per ligand, of replacing all of a centre's halides, methyls or hydrides with HF or water), ωB97M-V is off by a mean of 5 kJ/mol (11%), and passes the marks that were set beforehand."], "members": [{"member": "Mg(iPr-amd)2", "ωB97M-V": -9.7, "PBE0-D3(BJ)": -5.2, "r²SCAN-D4": -9.6, "ωB97M(2)": -6.9}, {"member": "Mn(iPr-amd)2", "ωB97M-V": -0.9, "PBE0-D3(BJ)": 0.3, "r²SCAN-D4": -5.4, "ωB97M(2)": 4.2}, {"member": "Fe(iPr-amd)2", "ωB97M-V": -6.9, "PBE0-D3(BJ)": -4.9, "r²SCAN-D4": -10.0, "ωB97M(2)": 2.4}, {"member": "Co(iPr-amd)2", "ωB97M-V": 25.9, "PBE0-D3(BJ)": 27.9, "r²SCAN-D4": 23.0, "ωB97M(2)": 34.5}], "agreement": {"margin": 4.0, "all methods": {"on_each_member's_sign": {"agree": 2, "disagree": 1, "too_close_to_tell": 1}, "on_each_pair's_order": {"agree": 4, "disagree": 0, "too_close_to_tell": 2}}, "PBE0-D3(BJ) against ωB97M-V": {"on_each_member's_sign": {"agree": 3, "disagree": 0, "too_close_to_tell": 1}, "on_each_pair's_order": {"agree": 5, "disagree": 0, "too_close_to_tell": 1}, "mean_difference": 2.42, "mean_absolute_difference_as_percent_of_the_mean_size": 22.4, "mean_absolute_difference_in_changes_between_members_as_percent_of_their_mean_size": 8.8}, "r²SCAN-D4 against ωB97M-V": {"on_each_member's_sign": {"agree": 3, "disagree": 0, "too_close_to_tell": 1}, "on_each_pair's_order": {"agree": 5, "disagree": 0, "too_close_to_tell": 1}, "mean_difference": -2.6, "mean_absolute_difference_as_percent_of_the_mean_size": 24.4, "mean_absolute_difference_in_changes_between_members_as_percent_of_their_mean_size": 12.4}, "ωB97M(2) against ωB97M-V": {"on_each_member's_sign": {"agree": 2, "disagree": 0, "too_close_to_tell": 2}, "on_each_pair's_order": {"agree": 4, "disagree": 0, "too_close_to_tell": 2}, "mean_difference": 6.45, "mean_absolute_difference_as_percent_of_the_mean_size": 59.4, "mean_absolute_difference_in_changes_between_members_as_percent_of_their_mean_size": 20.4}}}]}